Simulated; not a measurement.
{"formula": "SrGa2Ge2O8", "space_group": "P2_1/c", "property": "point defect", "of": {"defect": "O vacancy", "site": ["O", "4e", 0.0166, 0.0789, 0.3089]}, "method": {"name": "r²SCAN supercell at one k-point, searched from several starting structures in PBEsol, corrected for its size, and set against HSE06's band edges", "program": "VASP 6.6.1, with our DFT code for the band edges and the permittivity, and pydefect 0.10.1 for the correction", "known_error": "Seven anion vacancies' levels were 0.6 eV from measured ones on average; formation energies were 0.5 eV off for Schottky and Frenkel pairs, nearly all in halides, and a like calculation of neutral oxygen vacancies was 0.8 eV off."}, "notes": ["The remaining notes are on the crystal's structure and ground state.", "The gap in r²SCAN is typically 20 to 30% too narrow, by our tests."], "caution": "Some of these results are doubtful; see the notes after them.", "values": {"host_band_gap_eV": 5.15, "stable_charges": [2, 0], "further_charges_may_be_stable": true, "transition_levels": [{"charges": "+2/0", "above_valence_band_eV": 2.31, "below_conduction_band_eV": 2.84}], "formation_energy_with_fermi_level_at_valence_band_top_eV": {"+2": -3.88, "+1": -0.81, "0": 0.73}, "formation_energy_with_fermi_level_in_mid_gap_eV": 0.73, "growth_for_these_energies": {"favours_the_defect": "most", "chemical_potentials_from_elements_at_0_K_eV": {"O": -2.79}, "in_equilibrium_with": ["elemental Ge", "solid Ga₂O₃ from the Materials Project", "solid Sr₂Ga₂GeO₇ from our own calculations"]}, "opposite_growth": {"chemical_potentials_from_elements_at_0_K_eV": {"O": -1.1}, "in_equilibrium_with": ["O₂ gas at 1000 K and 1 bar"], "adds_to_formation_energy_eV": 1.69}}, "structure": {"cell": {"a": 8.592, "b": 9.694, "c": 9.214, "beta": 90.51}, "sites": [["Sr", "4e", 0.2499, 0.0869, 0.1152], ["Ga", "4e", 0.069, 0.6934, 0.0532], ["Ga", "4e", 0.4329, 0.0762, 0.7348], ["Ge", "4e", 0.0618, 0.0799, 0.7428], ["Ge", "4e", 0.4411, 0.6986, 0.0575], ["O", "4e", 0.0166, 0.0789, 0.3089], ["O", "4e", 0.0666, 0.6271, 0.6183], ["O", "4e", 0.0697, 0.1976, 0.6001], ["O", "4e", 0.2448, 0.075, 0.8292], ["O", "4e", 0.2614, 0.6348, 0.0022], ["O", "4e", 0.4243, 0.1981, 0.5843], ["O", "4e", 0.433, 0.6296, 0.6174], ["O", "4e", 0.4809, 0.0917, 0.3055]], "relaxed_in": "r²SCAN", "starting_structure": "a measured one from the Crystallography Open Database"}, "ground_state": {"method": "r²SCAN", "program": "our DFT code", "energy_above_hull_meV_per_atom": 0, "magnetic_order": "none"}, "notes_on_the_results": {"notes": ["Charges from +2 to 0 were calculated, in a supercell of 104 atoms whose images lie 12.5 Å apart. There, at one mean-value k-point, away from Γ, VASP relaxed ten defect structures with PBEsol, and then, with r²SCAN, the best at each charge that the defect held. A relaxation stops, often at its first step in the second functional, once it is predicted to gain under 4 meV more in the first or 8 meV in the second, and that gain is counted. One that runs out of steps may have up to 50 meV left. The size correction (after Kumagai and Oba) uses a static permittivity of 7.0 to 7.6 by axis. Of three sites it is on the one that is lowest at a charge of +2, by 1.18 and 1.39 eV in PBEsol. Its other charges were started only there, and on another site its levels may differ. Of the eight sites that O has, only three were calculated.", "Aligned by the mean electrostatic potential, HSE06's valence-band top lies 0.83 eV below r²SCAN's, and its conduction-band bottom 0.37 eV above r²SCAN's, whose gap is 3.94 eV with the supercell's settings. Unless it is said below, a deep level stays put while those edges move, so its depth changes by that edge's shift.", "The level (+2/0) takes more than one electron at once (negative U), and there the charge +1 lies 0.76 eV higher.", "At a charge of +2, one Ga atom nearby moves 1.5 Å away from the site, and then has 4 O at 1.79 to 2.00 Å. At a charge of 0, its nearest Ge (at first 1.74 Å away) moves about 0.3 Å inwards, and its nearest Ga (at first 1.85 Å away) moves about 0.2 Å inwards.", "No run was made at a negative charge, since the search stops where PBEsol shows no level of the defect's own for more electrons, so such a state isn't ruled out.", "O₂ is taken as no richer than at 1000 K and 1 bar, and all else is at 0 K. With the Fermi level less than 1.94 eV above the valence-band top its energy is below zero, so it would form until it had pushed the Fermi level back.", "Only the nearest neighbours are listed, so longer bonds may be left out. HSE06 often makes so wide a gap too narrow, by a few tenths of an eV or, in the widest, by over 2 eV, so levels may lie further from one edge or both than is given, and one just inside the true gap may be missed. The edges' error also passes into the formation energies of charged states, and of those with a shallow or localised carrier."]}, "run_times": {"this_property": ["Our DFT code, r²SCAN single point (52 atoms, 16 k-points): 18 s on 16 vCPUs (AMD EPYC).", "Our DFT code, HSE06 single point (52 atoms, 8 k-points): 2.4 min on 32 vCPUs (AMD EPYC).", "Our DFT code, r²SCAN single point with band energies (52 atoms, 36 k-points, bands at 4 k-points): 25 s on 16 vCPUs (AMD EPYC).", "Our DFT code, r²SCAN DFPT Γ-point phonons, permittivity and Born charges with their ground state (52 atoms, 16 k-points, further k-points of its own for the field's response): 5.2 min on 16 vCPUs (AMD EPYC).", "pydefect, finite-size charge corrections, 8 runs: 2 to 3 s each on 4 vCPUs (AMD EPYC), summing to 17 s.", "Its runs, timed or not, include those on the perfect crystal, and any on an element, but not those behind its hull of competing phases."]}}